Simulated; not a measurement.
{"formula": "Sr2FeSbO6", "space_group": "I4/m", "property": "electronic permittivity and Born charges", "method": {"name": "HSE06 perturbation theory, with the ions held, on the structure from r²SCAN+U (U = 2.5 eV on Fe), in its magnetic order", "program": "dft", "known_error": "In our tests of HSE06 on 15 magnetic insulators, beside four in which it gave no value or didn't finish, the electronic permittivity was typically 6% from the measured one, and no crystal's mean error was much over 10%, except in two compounds of Eu, whose values were 20 and 51% too high."}, "notes": ["The indices and the reflectance, at normal incidence, hold well below the gap and above the vibrations, and the polarisability is by Clausius and Mossotti's relation. A single permittivity is a mean over directions, and the single index and the reflectance follow from the mean electronic permittivity. The principal indices are listed lowest first, and the birefringence is their spread.", "Tensors have x along a and y in the plane of a and b, and a Born tensor is that of the atom at its site's listed position, with a row for each direction of the field. An element's sites are numbered in the structure's order.", "The structure's stability wasn't tested in HSE06.", "The values leave out spin–orbit coupling.", "The remaining notes are on the crystal's structure and ground state.", "In our tests on oxides, the gap in r²SCAN with a U missed measured ones by 0.5 eV on average, and was about as often too wide as too narrow.", "r²SCAN+U can choose the wrong magnetic order, or give one to a crystal that really has none."], "values": {"electronic_permittivity": 4.26, "refractive_index": 2.06, "principal_refractive_indices": [2.057, 2.057, 2.078], "birefringence": 0.021, "reflectance_below_the_gap": 0.121, "electronic_polarisability_Å3_per_formula_unit": 15.5, "electronic_permittivity_tensor": [[4.23, 0, 0], [0, 4.23, 0], [0, 0, 4.32]], "born_charges_e": [{"site": "Sr", "mean": 2.53, "tensor": [[2.49, 0, 0], [0, 2.49, 0], [0, 0, 2.62]]}, {"site": "Fe", "mean": 4.32, "tensor": [[4.31, 0.24, 0], [-0.24, 4.31, 0], [0, 0, 4.32]]}, {"site": "Sb", "mean": 5.33, "tensor": [[5.34, -0.33, 0], [0.33, 5.34, 0], [0, 0, 5.33]]}, {"site": "O1", "mean": -2.45, "tensor": [[-1.84, 0.02, 0], [-0.02, -1.84, 0], [0, 0, -3.66]]}, {"site": "O2", "mean": -2.45, "tensor": [[-2.7, -0.87, 0], [-0.89, -2.77, 0], [0, 0, -1.9]]}]}, "structure": {"cell": {"a": 5.582, "c": 8.003}, "sites": [["Sr", "4d", 0, 0.5, 0.25], ["Fe", "2a", 0, 0, 0], ["Sb", "2b", 0, 0, 0.5], ["O", "4e", 0, 0, 0.2524], ["O", "8h", 0.2152, 0.2891, 0]], "relaxed_in": "r²SCAN+U (U = 2.5 eV on Fe)", "starting_structure": "a calculated one from the Open Quantum Materials Database"}, "ground_state": {"method": "r²SCAN+U", "program": "dft", "energy_above_hull_meV_per_atom": 0, "magnetic_order": "antiferromagnetic"}, "run_times": {"this_property": ["HSE06 single point (20 atoms, 36 k-points, spin-polarised): 27 s on 16 vCPUs (AMD EPYC).", "HSE06 DFPT permittivity and Born charges with their ground state (20 atoms, 36 k-points, further k-points of its own for the field's response, spin-polarised): 2.5 min on 32 vCPUs (AMD EPYC).", "Together these used 86 vCPU-minutes."]}}